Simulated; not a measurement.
{"formula": "C4H6CdClN2O4P", "space_group": "P-1", "property": "effective masses", "method": {"name": "r²SCAN+rVV10 without spin–orbit coupling or phonons, as the bare bands' conductivity masses, averaged over each edge's carriers at 300 K", "program": "The DFT code and BoltzTraP2 26.3.1"}, "notes": ["A carrier's mass is the harmonic mean over directions.", "The distance to the next band is the least at one k-point, among the states within 0.1 eV of the edge.", "A density-of-states mass gives the effective density of states at 300 K, and can lie under the conductivity mass where a band isn't parabolic.", "Values are capped at 50 mₑ. A heavier mass is only rough, and the interpolation's noise can make it far too light.", "Coordinates of k are in the reciprocal axes of the conventional cell.", "The remaining notes are on the crystal's structure and ground state.", "The gap in r²SCAN+rVV10 is typically 20 to 30% too narrow, by our tests."], "caution": "Some of these results are doubtful; see the notes after them.", "structure": {"cell": {"a": 5.633, "b": 6.894, "c": 11.432, "alpha": 78.14, "beta": 76.51, "gamma": 72.62}, "sites": [["Cd", "2i", 0.0014, 0.4657, 0.1793], ["C", "2i", 0.3172, 0.0641, 0.74], ["C", "2i", 0.3094, 0.9882, 0.1395], ["C", "2i", 0.4823, 0.1131, 0.2611], ["C", "2i", 0.4923, 0.1885, 0.8599], ["P", "2i", 0.4611, 0.3178, 0.3444], ["O", "2i", 0.0825, 0.7863, 0.4516], ["O", "2i", 0.2759, 0.6617, 0.6649], ["O", "2i", 0.2666, 0.5023, 0.2945], ["O", "2i", 0.3668, 0.2422, 0.4807], ["N", "2i", 0.3049, 0.2139, 0.8004], ["N", "2i", 0.2977, 0.1383, 0.1993], ["H", "2i", 0.1675, 0.7499, 0.5218], ["H", "2i", 0.1675, 0.6799, 0.3992], ["H", "2i", 0.1606, 0.0109, 0.0888], ["H", "2i", 0.164, 0.0817, 0.6932], ["H", "2i", 0.1815, 0.2329, 0.5036], ["H", "2i", 0.483, 0.3096, 0.9093], ["Cl", "2i", 0.1919, 0.6619, 0.9723]], "relaxed_in": "r²SCAN+rVV10", "starting_structure": "a measured one from the Crystallography Open Database"}, "values": {"electron_mass_mₑ": 13, "electron_masses_by_direction_mₑ": {"at 9° from [1−10]": 5.5, "at 18° from [111]": 35, "at 14° from [11−1]": "over 50"}, "electron_mass_within_layers_mₑ": 9.6, "electron_density_of_states_mass_mₑ": 11, "effective_density_of_conduction_states_at_300_K_per_cm3": 9.2e+20, "conduction_bottom_at": "zone-boundary point k = (0.5, 0.5, 0)", "distance_to_the_next_conduction_band_eV": 0.08, "hole_mass_mₑ": 3.6, "hole_masses_by_direction_mₑ": {"at 9° from [1−10]": 1.8, "at 20° from a": 5.1, "normal to the ab plane": 12}, "hole_mass_within_layers_mₑ": 2.6, "hole_density_of_states_mass_mₑ": 4.2, "effective_density_of_valence_states_at_300_K_per_cm3": 2.2e+20, "valence_top_at": "Γ", "distance_to_the_next_valence_band_eV": 0.01}, "ground_state": {"method": "r²SCAN+rVV10", "program": "dft", "energy_above_hull_meV_per_atom": 207, "magnetic_order": "none"}, "notes_on_the_results": {"notes": ["Electrons, whose edge lies at the zone-boundary point k = (0.5, 0.5, 0): 5.50 mₑ at 9° from [1−10], 35.1 at 18° from [111] and 57 at 14° from [11−1], with a harmonic mean of 13.2. Within the layers the mass runs from 5.50 mₑ at 9° from [1−10] to 38.7 at 20° from a, with a harmonic mean of 9.64. Their density-of-states mass, with all bands and valleys, is 11.0 mₑ. At the edge's own wavevector, the next band lies 0.30 eV higher. Among the states within 0.1 eV of the edge, that vertical distance falls to about 0.08 eV."], "on_the_method": {"known_error": "We have no test on bands as narrow as its electrons' and holes', whose masses depend strongly on the functional, and whose real carriers often hop as small polarons."}}, "run_times": {"this_property": ["r²SCAN+rVV10 single point with band energies, 6 runs (38 atoms, 24 k-points): from 8 s (bands at 1 k-point) to 35 s (bands at 320 k-points) on 16 vCPUs (AMD EPYC), summing to 2.6 min.", "BoltzTraP2, band interpolation and Boltzmann transport (38 atoms, 7 bands, 602 irreducible k-points): 6 s on 4 vCPUs (Intel Xeon).", "Together these used 43 vCPU-minutes."]}}